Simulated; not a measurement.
{"formula": "NaTi2(P2O7)2", "space_group": "P1", "property": "magnetic ground state among collinear orders", "method": {"name": "r²SCAN+U (U = 1.4 eV on Ti)", "program": "dft", "known_error": "On oxides and halides with a U in our tests, it told rightly whether a magnet has a net moment or is an antiferromagnet in 158 of 184, missed measured ordered moments by 0.3 μB on average, and gave an order to 10 of 11 that really have none. Its competing phases and elements may have used any of our builds. Put on one zero, their energies agreed within 0.13 meV per atom in nine of ten, but about one magnetic run in fifty ended in another state."}, "notes": ["The moments are spins alone, and a site's is that within a sphere whose radius is about 0.4 of its atom's shortest bond.", "A label such as Ti2 counts that element's sites, in the structure's order.", "A U can give moments to a compound with one d electron that really has none, as it does the metal SrVO₃, and VO₂, whose ions really pair."], "caution": "Some of these results are doubtful; see the notes after them.", "values": {"magnetic_order": "ferromagnetic", "kind_of_order_is_decided_in_this_method": false, "net_moment_μB_per_formula_unit": 1.0, "magnetisation_T": 0.044, "site_moments_μB": {"Ti2": 0.72}, "list_of_orders": [{"order": "spins opposed in all of the Ti2–Ti2 pairs at 4.88 Å, none at 6.92 Å and none at 8.13 Å", "energy_meV_per_magnetic_atom": -0.1}, {"order": "spins opposed in all of the Ti2–Ti2 pairs at 4.88 Å, none at 6.92 Å and all at 8.13 Å", "energy_meV_per_magnetic_atom": -0.1}, {"order": "spins opposed in all of the Ti2–Ti2 pairs at 4.88 Å, all at 6.92 Å and all at 8.13 Å", "energy_meV_per_magnetic_atom": -0.1}, {"order": "spins opposed in all of the Ti2–Ti2 pairs at 4.88 Å, all at 6.92 Å and none at 8.13 Å", "energy_meV_per_magnetic_atom": -0.1}, {"order": "parallel spins", "energy_meV_per_magnetic_atom": 0}]}, "structure": {"cell": {"a": 4.885, "b": 6.916, "c": 8.134, "alpha": 90.68, "beta": 94.17, "gamma": 105.15}, "sites": [["Na", "1a", -0.0942, 0.0102, -0.026], ["Ti", "1a", 0.0663, 0.0063, 0.4898], ["Ti", "1a", 0.5605, 0.5031, 0.9918], ["P", "1a", 0.0597, 0.3801, 0.2351], ["P", "1a", 0.0657, 0.6355, 0.7478], ["P", "1a", 0.4463, 0.7729, 0.2937], ["P", "1a", 0.6861, 0.2437, 0.6863], ["O", "1a", 0.1545, 0.8103, 0.6347], ["O", "1a", 0.2047, 0.3225, 0.0905], ["O", "1a", 0.2426, 0.9049, 0.3092], ["O", "1a", 0.2831, 0.5517, 0.3445], ["O", "1a", 0.3156, 0.5563, 0.8035], ["O", "1a", 0.4298, 0.1868, 0.562], ["O", "1a", 0.5275, 0.7634, 0.118], ["O", "1a", 0.6167, 0.2531, 0.8645], ["O", "1a", 0.6997, 0.8293, 0.4207], ["O", "1a", 0.8065, 0.4576, 0.1828], ["O", "1a", 0.849, 0.4636, 0.6338], ["O", "1a", 0.8864, 0.108, 0.6739], ["O", "1a", 0.9085, 0.6888, 0.8885], ["O", "1a", 0.9749, 0.2054, 0.349]], "relaxed_in": "r²SCAN+U (U = 1.4 eV on Ti)", "starting_structure": "a calculated one from the Materials Project"}, "ground_state": {"method": "r²SCAN+U", "program": "dft", "energy_above_hull_meV_per_atom": 0}, "notes_on_the_results": {"notes": ["By their coarse meshes of k-points, the list's energies can be several meV off.", "The lowest orders that were compared lie within 1 meV per magnetic atom of each other, so in this method the crystal would order only below about 10 K, if at all, unless other pairs of spins couple more strongly.", "The crystal's relaxation moved far from the starting structure.", "The magnetic order is undecided, since the lowest states are too close to rank with confidence. One of them has opposed spins and no net moment, and the values are for another.", "No state is clearly lower than this one, of those found from nine collinear starts. The list's distances and energies, per magnetic atom, are from rougher runs with fewer k-points, on the structure relaxed from parallel spins. With the full k-points, and relaxed only where that promised a gain, the best other state lies 0.1 meV per magnetic atom lower. That is so slight that parallel spins are shown by convention. The gap depends on the order: in r²SCAN+U and on the same k-points, another state, with opposed spins and no net moment, has a gap that is 0.06 eV wider. The list leaves out further states, from 0.0 up. The atoms that count as magnetic here are half of the Ti.", "The electrons with a U may settle in several states, and this is the lowest that a search found in this cell."]}}